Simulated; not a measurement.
{"formula": "Sc6Mn2Ga", "space_group": "Immm", "property": "Bader charges", "method": {"name": "r²SCAN, with Bader's analysis of the density", "program": "our DFT code", "known_error": "In our tests on over 100 crystals, our DFT code's and VASP's mean charges of an element differed by 0.01 e in the median, and by about 0.3 e at most, in perchlorates, where our DFT code's match a calculation with all the electrons."}, "notes": ["Sites are numbered by element in the order of the structure's list, and are given only where an element's atoms differ by 0.05 e or more.", "A Bader charge is not an oxidation state: in a salt it's usually smaller, and in an alloy it also counts how the atoms share the space.", "Our own script averages the atoms' charges, and gives any maximum of the density on a bond between two like atoms of a non-metal or metalloid to those atoms.", "Electrons between the atoms, as in an electride, count as an atom's unless the density has a maximum there.", "The remaining notes are on the crystal's structure and ground state.", "r²SCAN can give a metal moments that are too large, or that the real one lacks, and can choose the wrong order."], "caution": "The crystal's structure or ground state is in some doubt; see the notes after the results.", "structure": {"cell": {"a": 8.887, "b": 9.18, "c": 9.245}, "sites": [["Sc", "8l", 0, 0.2123, 0.1744], ["Sc", "8m", 0.3, 0, 0.2485], ["Sc", "8n", 0.3218, 0.2738, 0], ["Mn", "4e", 0.1449, 0, 0], ["Mn", "4i", 0, 0, 0.3677], ["Ga", "2b", 0, 0.5, 0.5], ["Ga", "2d", 0.5, 0, 0.5]], "relaxed_in": "r²SCAN", "starting_structure": "a calculated one from the Alexandria database"}, "values": {"mean_charges_e": {"Sc": 1.12, "Mn": -2.14, "Ga": -2.44}, "charges_of_unlike_sites_e": {"Sc1": 1.1, "Sc2": 1.07, "Sc3": 1.2, "Mn1": -1.92, "Mn2": -2.36, "Ga1": -2.25, "Ga2": -2.64}, "mean_basin_volumes_Å3": {"Sc": 15.4, "Mn": 29.8, "Ga": 36.5}}, "ground_state": {"method": "r²SCAN", "program": "our DFT code", "energy_above_hull_meV_per_atom": 66, "magnetic_order": "ferromagnetic", "kind_of_order_is_decided_in_this_method": false}, "notes_on_the_results": {"notes": ["The remaining notes are on the crystal's structure and ground state.", "The magnetic order is undecided, since the lowest states are too close to rank with confidence."]}, "run_times": {"this_property": ["Our DFT code, r²SCAN single point with Bader charges (18 atoms, 256 k-points, spin-polarised): 51 s on 16 vCPUs (AMD EPYC)."]}}